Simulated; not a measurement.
{"formula": "Ra2CaNpO6", "space_group": "C2/m", "property": "Bader charges", "method": {"name": "r²SCAN+U (U = 1 eV on Np), with Bader's analysis of the density", "program": "our DFT code", "known_error": "In our tests on over 100 crystals, our DFT code's and VASP's mean charges of an element differed by 0.01 e in the median, and by about 0.3 e at most, in perchlorates, where our DFT code's match a calculation with all the electrons."}, "notes": ["A Bader charge is not an oxidation state: in a salt it's usually smaller, and in an alloy it also counts how the atoms share the space.", "Our own script averages the atoms' charges, and gives any maximum of the density on a bond between two like atoms of a non-metal or metalloid to those atoms.", "The values leave out spin–orbit coupling.", "The remaining notes are on the crystal's structure and ground state.", "Nearly all the compounds of Ra from which the hull is built are copies of like elements' compounds, so a missing competing phase is likelier than usual.", "The ground state's moments on neptunium are the spins alone, without the orbital moments that spin–orbit coupling brings. The real moments on neptunium, and their order, may be quite different, or they may vanish.", "With spin–orbit coupling a gap in r²SCAN+U is usually too narrow, so it needn't be nearer the real one than the gap without.", "r²SCAN+U can choose the wrong magnetic order, or give one to a crystal that really has none."], "structure": {"cell": {"a": 10.71, "b": 6.178, "c": 6.208, "beta": 125.39}, "sites": [["Ra", "4i", 0.25, 0, 0.7489], ["Ca", "2a", 0, 0, 0], ["Np", "2d", 0, 0.5, 0.5], ["O", "4i", 0.2645, 0, 0.2265], ["O", "8j", 0.0196, 0.2637, 0.2846]], "relaxed_in": "r²SCAN+U (U = 1 eV on Np)", "starting_structure": "a guess, made by putting other elements into another crystal's structure, with its cell estimated from like compounds, by learned potentials and a fit to DFT's volumes"}, "values": {"mean_charges_e": {"Ra": 1.63, "Ca": 1.58, "Np": 2.76, "O": -1.27}, "mean_basin_volumes_Å3": {"Ra": 26.9, "Ca": 11.3, "Np": 13.5, "O": 14.8}}, "ground_state": {"method": "r²SCAN+U", "program": "our DFT code", "energy_above_hull_meV_per_atom": 0, "magnetic_order": "antiferromagnetic"}, "notes_on_the_results": {"notes": ["The remaining notes are on the crystal's structure and ground state.", "The crystal's relaxation began in space group P2_1/c with 20 atoms in the primitive cell, and ended within 0.03 Å of the higher symmetry of space group C2/m."]}, "run_times": {"this_property": ["Our DFT code, r²SCAN+U single point with Bader charges (40 atoms, 54 k-points, spin-polarised): 2.6 min on 16 vCPUs (Intel Xeon)."]}}